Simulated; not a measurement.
{"material": "amorphous Ge₁₉As₁₇S₃₃Se₃₁", "nominal_atomic_percent": {"As": 17.0, "Ge": 19.0, "S": 33.0, "Se": 31.0}, "how_its_cells_were_made": "A learned potential (a NEP) cooled 6 melts of about 100 atoms (starting temperature 1200 K) at 0.7 K/ps, under 0.3 GPa, and another, PET-MAD, annealed them. VASP, in r²SCAN+rVV10 without spin, then relaxed each glass's atoms and volume at 0 K. The melts were cooled under a load, which was chosen to bring six trial glasses near their measured densities. So fast a quench leaves more disorder than a real glass has, and the composition may really crystallise or unmix.", "cells": 6, "density": {"method": "The volume that VASP's r²SCAN+rVV10 gave after the learned potential's quench.", "known_error": "It was about 4% under the measured density in 32 chalcogenide glasses and films.", "g_per_cm3": 3.56}, "thermal_conductivity": {"method": "Calculated by the harmonic theory of Allen and Feldman, in r²SCAN+rVV10 without spin, by our plane-wave PAW DFT code. That relaxed each cell's atoms again at its volume, to 0.003 eV/Å, and found its force constants by perturbation theory, at 300 eV and Γ. They were interpolated to 4×4×4 wavevectors, with the long-ranged forces of the Born charges. A mode's diffusivity sums its couplings to the others by the heat flux, and we gave that sum's delta function a Gaussian's standard deviation of 0.49 to 0.53 meV, which is four spacings of the lower half of the modes. The modes have Bose–Einstein statistics, and the structure is frozen at every temperature. Anharmonicity, the long free paths of sound waves, any electrons' heat and a film's interfaces are left out.", "known_error": "It usually reads low, and it failed its check on changes. For about 35 chalcogenide glasses and films at room temperature, it gave a median of about 0.75 of the measured value, and 0.6 to 1.15 for eight in ten. Most bulk selenides read about 0.7, as did Ge₂Sb₂Te₅, the best-measured film, while one laboratory's films and two Te-rich glasses mostly read high. It followed the changes among bulk Ge–Ga–Se glasses, but among like tellurides it did worse than assuming none. Other temperatures are unchecked, and many such glasses soften or crystallise below 600 K.", "numerical_tests": "In tests on about ten chalcogenide cells, another k-point moved the value at 300 K by up to 4%, and the recommended 500 eV by about 1% at most. Leaving out the Born charges' forces lowered it by 2 to 6%. VASP's force constants, with our own sum, gave 7% more in one cell. Twice the atoms moved GeSe₂'s by −1 ± 3%.", "cautions": ["Some of these results are doubtful; see the notes after them."], "at_300_k_w_per_m_k": 0.152, "its_standard_error_over_the_cells": 0.003, "by_cell_at_300_k_w_per_m_k": {"1": 0.156, "2": 0.16, "3": 0.153, "4": 0.151, "5": 0.14, "6": 0.151}, "thermal_diffusivity_at_300_k_mm2_per_s": 0.115, "by_temperature_w_per_m_k": {"100 K": 0.132, "150 K": 0.142, "200 K": 0.147, "250 K": 0.15, "300 K": 0.152, "400 K": 0.154, "500 K": 0.155, "600 K": 0.155}, "notes_on_the_results": {"cautions": ["In cell 6, some interpolated modes away from Γ are imaginary, and are left out."]}}, "minimum_thermal_conductivity": {"method": "Cahill and Pohl's formula, for comparison, with the speeds of sound from Voigt's averages of VASP's r²SCAN+rVV10 elastic constants. For those a learned potential proposed how the ions follow a strain.", "known_error": "It reads high. For about 35 chalcogenides, the value at 300 K was a median 1.3 times the measured one, and 1.1 to 2.1 for eight in ten. Such cells' Young's moduli average about 14% under the measured ones, so the speeds are probably a little low.", "longitudinal_and_transverse_speeds_km_per_s": [2.34, 1.28], "at_300_k_w_per_m_k": 0.29, "at_high_temperature_w_per_m_k": 0.29}, "thermodynamics": {"method": "Our harmonic sums over the same r²SCAN+rVV10 modes of our DFT code, at constant volume.", "known_error": "They weren't checked against measurements. They leave out anharmonicity, expansion, the glass transition and the configurational entropy.", "heat_capacity_j_per_g_k": {"100 K": 0.24, "150 K": 0.302, "200 K": 0.337, "250 K": 0.358, "300 K": 0.371, "400 K": 0.385, "500 K": 0.392, "600 K": 0.396}, "vibrational_entropy_at_300_k_j_per_k_and_mole_of_atoms": 35.9, "zero_point_energy_mev_per_atom": 34.6}, "vibrations": {"method": "Our sums over the same harmonic r²SCAN+rVV10 modes and Allen–Feldman diffusivities of our DFT code, with the cells pooled. A participation ratio is 1 where all atoms share a mode's energy equally.", "known_error": "They weren't checked against measurements. In four cells of various glasses, VASP's wavenumbers agreed within about 5 cm⁻¹ (root mean square). So small a cell describes the lowest band poorly, and overstates a localised mode's participation ratio.", "columns": ["per cent of the modes", "their mean diffusivity in mm²/s", "per cent of the conductivity at 300 K", "their mean participation ratio at Γ", "per cent of the infrared intensity at Γ, by the Born charges of every cell"], "by_wavenumber_per_cm": {"0 to 50": [12.6, 0.332, 39.6, 0.4, 0.6], "50 to 100": [19.8, 0.181, 33.6, 0.42, 2.3], "100 to 150": [16.2, 0.1, 14.8, 0.37, 4.3], "150 to 200": [9.3, 0.043, 3.6, 0.19, 5.3], "200 to 250": [9.5, 0.022, 1.8, 0.1, 15.7], "250 to 300": [9.8, 0.025, 2.0, 0.11, 14.2], "300 to 350": [8.7, 0.03, 2.0, 0.09, 27.2], "350 to 400": [10.7, 0.03, 2.3, 0.1, 24.4], "400 to 450": [3.3, 0.013, 0.3, 0.06, 6.0], "450 to 500": [0.1, 0.0, 0.0, 0.02, 0.0]}}, "dielectric_response": {"method": "Perturbation theory in r²SCAN+rVV10 by our DFT code, on one shifted k-point, with the ions' part from the harmonic modes at Γ. One soft mode can dominate that part in a cell, so these are medians over every cell.", "known_error": "These weren't checked against measurements, and defect levels in a quenched cell's gap can inflate them. In 99 chalcogenide cells the electronic constant was a median 6% above that of a method in VASP, and the static one 9%.", "electronic_dielectric_constant": 5.75, "static_dielectric_constant": 8.79, "mean_born_charges_e": {"As": 1.63, "Ge": 2.52, "S": -1.33, "Se": -1.0}}, "run_times": ["r²SCAN+rVV10 relaxation, perturbation theory with a field and Allen–Feldman sums in our DFT code, 6 runs (96 to 104 atoms): 710 to 988 s each on 16 vCPUs (AMD EPYC)."]}